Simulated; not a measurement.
{"formula": "Yb2MgOsO6", "space_group": "R-3", "property": "refractive index and optical absorption", "method": {"name": "r²SCAN by independent particles, moved to HSE06's gap, without excitons, local fields, phonons or spin–orbit coupling", "program": "dft"}, "notes": ["The remaining notes are on the crystal's structure and ground state.", "r²SCAN binds trivalent Yb too weakly, by about 0.6 eV for each Yb atom beyond its usual error, and divalent YbCl₂ by 0.4, in our tests against measurement. It also puts Yb's filled 4f levels too high, which narrows the gap of a compound of divalent Yb or closes it.", "Beside the open 4f shell of trivalent Ce, Eu or Yb, the gap in r²SCAN usually opens at the 4f levels, and was 4 to 8 times too narrow in our tests on five oxides.", "The magnetic orders were compared without spin–orbit coupling, which is strong on Os, and can change which is lowest.", "r²SCAN can choose the wrong magnetic order, or give one to a crystal that really has none."], "caution": "Some of these results are doubtful; see the notes after them.", "values": {"refractive_index_at_589_nm": null, "onset_of_direct_absorption_at_1_per_μm_eV": null}, "structure": {"cell": {"a": 5.533, "c": 13.143}, "sites": [["Yb", "6c", 0, 0, 0.2676], ["Mg", "3a", 0, 0, 0], ["Os", "3b", 0, 0, 0.5], ["O", "18f", 0.0166, 0.4111, 0.2526]], "relaxed_in": "r²SCAN", "starting_structure": "a calculated one from the Alexandria database"}, "ground_state": {"method": "r²SCAN", "program": "dft", "energy_above_hull_meV_per_atom": 50, "magnetic_order": "antiferromagnetic"}, "notes_on_the_results": {"notes": ["The unshifted direct gap is under 0.15 eV. The dipoles grow as one over that gap, and a shift doesn't shrink them, so the absorption near the edge can be far too high. So none of the figures in these notes is given as a value.", "Optical spectrum by independent particles, in the DFT code with r²SCAN, without excitons, local fields, phonons or spin–orbit coupling. Every transition is moved up by 0.79 eV, which makes the least direct gap 0.89 eV, as in HSE06. That is also its band gap, to within 0.02 eV.", "The transition across r²SCAN's least direct gap is weak: its Kane energy 2|p|²/m is 0.01 eV, as a mean over polarisations (0.00 across c and 0.03 along c). No transition at that point up to 3.0 eV higher has a mean Kane energy of 1 eV. But absorption is strong just above that gap, from transitions at other k-points, so this one doesn't describe the edge, which is given no Kane energy.", "Averaged over polarisations, absorption reaches 1 per μm (10⁴ cm⁻¹) at 0.89 eV, which is 0.01 eV above the band gap of 0.87 eV, and 10 per μm at 0.89 eV. At 589 nm (2.10 eV) it is 5.1 per μm.", "The polarisations' onsets lie close together: their spread, from where one reaches 1 per μm to where all do, is 0.01 eV.", "Up to 8 eV, the mean ε₂, smoothed by 0.1 eV, has peaks of 3.3 at 2.5 eV, 0.46 at 3.8 eV and 3.6 at 5.0 eV.", "With the ions held, the mean permittivity is 13.90 in the static limit, for a long-wave index of 3.73 and a birefringence of 3.170. At 589 nm the mean refractive index is 2.11 (2.52 across c and 0.91 along c), with a birefringence of 1.667. That photon's energy lies above the direct gap, so the index there is the real part of a complex one, and can change fast with the wavelength. The mean index doesn't rise from 656 nm to 486, where it is 1.85 and 1.79, so it has no Abbe number.", "Sunlight (AM1.5G) offers 52.1 mA/cm² above the band gap of 0.87 eV, of which a film 500 nm thick on a mirror, with no reflection at its front, absorbs 51.2. With only the radiative loss of a perfect absorber with that gap, the film's efficiency would be 27.8%.", "The shift exceeds the gap that it corrects, so the strength of the absorption near the edge is uncertain. In a magnet one shift for all transitions is crude, and those within an ion's own shell, which colour many such crystals, are missing. Its magnetic order, with its orbitals, has less symmetry than the given structure, and so adds to any difference between polarisations. Domains, or warmth, would average that part out. If p, d or f levels of Os form a band edge, spin–orbit coupling mixes them, which can brighten a weak or forbidden transition, though not one that parity forbids. r²SCAN misplaces the f levels of Yb, so the transitions from or to them are unreliable.", "The order of its spins splits polarisations that the given structure makes alike, so the spread of the onsets is unsure, and the birefringence may owe something to that order.", "HSE06 can hold up moments and open a false gap in a compound of a 4d or 5d metal that is really a metal, as many ruthenates and molybdates are."], "on_the_method": {"known_error": "Our tests don't cover a spectrum that fails its checks."}}, "run_times": {"this_property": ["HSE06 single point with band energies, 2 runs (20 atoms, 32 k-points, spin-polarised): 21 min (bands at 7 k-points) and 24 min (bands at 2 k-points) on 16 vCPUs.", "PBEsol+U single point, 5 runs (20 atoms, 12 k-points, spin-polarised): 34 to 40 s each on 4 vCPUs (Intel Xeon), summing to 3.1 min.", "PBEsol+U search for the lowest filling of the orbitals (20 atoms, 12 k-points, spin-polarised, light settings): 26 s on 4 vCPUs (Intel Xeon).", "HSE06 single point with band energies, with its SCF unconverged, 2 runs (20 atoms, 32 k-points, bands at 2 k-points, spin-polarised): 3.0 to 5.9 min each on 16 vCPUs (Intel Xeon).", "r²SCAN single point with independent-particle optics, 2 runs (20 atoms, 392 k-points, spin-polarised): 11 min (1 k-point for the optics, 53 empty bands) and 18 min (84 empty bands, k·p interpolation between the k-points) on 32 vCPUs (AMD EPYC).", "r²SCAN single point with independent-particle optics, with its SCF unconverged (20 atoms, 392 k-points, 1 k-point for the optics, 53 empty bands, spin-polarised): 11 min on 16 vCPUs (Intel Xeon).", "Together these used 33 vCPU-hours."]}}